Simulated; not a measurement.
{"formula": "LaCuF6", "space_group": "R-3m", "property": "relaxed structure and formation energy", "method": {"name": "r²SCAN", "program": "dft", "known_error": "On oxides and halides in our tests, it missed measured formation enthalpies by 0.07 eV per atom and volumes by 1% on average. Its competing phases and elements may have used any of our builds. Put on one zero, their energies agreed within 0.13 meV per atom in nine of ten, but about one magnetic run in fifty ended in another state."}, "notes": ["The hull is built from a list of measured and predicted phases of these elements, in the same method. Most of those were relaxed by a learned potential and then loosely by DFT, which in a few left the potential's cell as it was.", "In our tests the cohesive energies of 22 transition metals missed by 0.4 eV per atom on average, and a compound carries its elements' errors in proportion.", "The formation energy is relative to double hcp La, fcc Cu and F₂ molecules.", "Our list of phases has no other structure of this formula, so none was compared.", "Its gap is called direct or indirect in the zone of the magnetic cell, which is 4 times as large as the crystal's primitive cell and folds its bands.", "r²SCAN can choose the wrong magnetic order, or give one to a crystal that really has none."], "caution": "Some of these results are doubtful; see the notes after them.", "structure": {"cell": {"a": 7.012, "c": 6.741}, "sites": [["La", "3a", 0, 0, 0], ["Cu", "3b", 0, 0, 0.5], ["F", "18h", 0.1198, 0.8802, 0.6751]], "relaxed_in": "r²SCAN", "before_relaxation": {"source": "a calculated one from the Alexandria database", "space_group": "C2/m", "cell": {"a": 6.433, "b": 6.651, "c": 5.131, "beta": 108.78}, "sites": [["La", "2a", 0, 0, 0], ["Cu", "2d", 0, 0.5, 0.5], ["F", "4i", 0.2023, 0, 0.4925], ["F", "8j", 0.1008, 0.309, 0.7966]]}}, "values": {"formation_energy_eV_per_atom": -3.052, "energy_above_hull_meV_per_atom": 33, "cohesive_energy_eV_per_atom": 4.69, "band_gap_eV": 2.17, "gap_is_direct": false, "least_direct_gap_eV": 2.19, "density_g_per_cm3": 5.49, "volume_Å3_per_atom": 11.96, "magnetic_order": "antiferromagnetic", "kind_of_order_is_decided_in_this_method": true, "net_moment_μB_per_formula_unit": 0.0, "dimensions_of_bonding": 3, "is_polar": false, "nearest_neighbours_Å": {"Cu–F": 1.87, "La–F": 2.59}, "neighbours": {"La": "12 F (6 at 2.59 and 6 at 2.63 Å)", "Cu": "6 F at 1.87 Å [CuF₆ octahedron, angles 85 to 95°]", "F": "1 Cu at 1.87 Å and 2 La at 2.59 and 2.63 Å"}, "shortest_distances_of_other_pairs_Å": {"La–Cu": 3.37}, "lowest_mixture_of_other_formulas": [{"formula": "CuF3", "space_group": "R-3c", "share_of_atoms": 0.5, "formation_energy_eV_per_atom": -1.662, "structure_is_from": "our own calculations"}, {"formula": "LaF3", "space_group": "P-3c1", "share_of_atoms": 0.5, "formation_energy_eV_per_atom": -4.508, "structure_is_from": "the Materials Project"}], "energy_above_that_mixture_meV_per_atom": 33}, "notes_on_the_results": {"notes": ["DFT reaches this structure both by itself and after a learned potential has taken the relaxation's first steps. No distortion of lower symmetry was looked for, except any that an order of spins or orbitals brings, so the crystal may be unstable against one.", "The crystal's relaxation began in space group C2/m with 8 atoms in the primitive cell, and ended within 0.03 Å of the higher symmetry of space group R-3m.", "Through its 12 F, La shares faces with 2 Cu, edges with 6 La, and corners with 6 Cu. Through its 6 F, Cu shares faces with 2 La, and corners with 6 La.", "Without a U, the gap in r²SCAN of a compound with moments on an open d shell can be several times too narrow."]}, "run_times": {"relaxation_and_ground_state": ["The learned potential PET-MAD, first guess at the structure, which DFT may not use (8 atoms): 12 s on 4 vCPUs (AMD EPYC).", "r²SCAN single point, 14 runs: from 6 s (8 atoms, 100 k-points, light settings) to 20 s (32 atoms, 25 k-points, spin-polarised, light settings) on 4 vCPUs (AMD EPYC), summing to 2.8 min.", "r²SCAN single point, 4 runs (16 atoms, spin-polarised): from 7 s (147 k-points, light settings) to 12 s (144 k-points, light settings) on 16 vCPUs (AMD EPYC), summing to 39 s.", "r²SCAN relaxation, 6 runs (spin-polarised): from 11 s (8 atoms, 192 k-points, 9 steps) to 25 s (32 atoms, 30 k-points, 6 steps) on 16 vCPUs (AMD EPYC), summing to 1.8 min.", "r²SCAN relaxation, 2 runs (8 atoms, spin-polarised): 8 s (75 k-points, 2 steps) and 16 s (48 k-points, 7 steps) on 4 vCPUs (AMD EPYC).", "r²SCAN single point with band energies, 2 runs (32 atoms, 108 k-points, spin-polarised): 43 s (bands at 73 k-points) and 44 s (bands at 83 k-points) on 16 vCPUs (AMD EPYC).", "Together these used 76 vCPU-minutes."]}}